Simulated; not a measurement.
{"formula": "BaSrPt4Sn2", "space_group": "P-6m2", "property": "Mössbauer parameters", "of": {"nucleus": "119Sn"}, "method": {"name": "r²SCAN", "program": "dft", "known_error": "In our tests its isomer shifts missed 27 measured ones by 0.12 mm/s on average, and its splittings were typically a quarter off, and too large for tin(II)."}, "notes": ["The parameters are for atoms at rest. Velocities are for the γ ray of 23.87 keV. The splitting has the sign of eQVzz, for the excited level's tabulated quadrupole moment Q of −132 mb (Stone, IAEA, INDC(NDS)-0833, 2021).", "The isomer shift is against CaSnO₃ or SnO₂, from the density at the nucleus by a straight line that is fitted to the measured shifts of 27 sites. How well it ranks similar crystals hasn't been tested.", "Spin–orbit coupling is left out, which can move the gradients at and beside Pt and Sn. In our tests it moved some heavy elements' by next to nothing, and Bi's in Bi₂Se₃ by over half."], "structure": {"cell": {"a": 4.593, "c": 10.91}, "sites": [["Ba", "1a", 0, 0, 0], ["Sr", "1d", "1/3", "2/3", 0.5], ["Pt", "2g", 0, 0, 0.3062], ["Pt", "2h", "1/3", "2/3", 0.2117], ["Sn", "2i", "2/3", "1/3", 0.2586]], "relaxed_in": "r²SCAN", "starting_structure": "a calculated one from the Open Quantum Materials Database"}, "values": {"sites": {"Sn": {"isomer_shift_mm_per_s": 1.45, "quadrupole_splitting_mm_per_s": -1.23, "Vzz_1e21_V_per_m2": 14.9, "asymmetry": 0, "Vzz_axis": "along c"}}}, "ground_state": {"method": "r²SCAN", "program": "dft", "energy_above_hull_meV_per_atom": 101, "magnetic_order": "none"}, "notes_on_the_results": {"notes": ["By Löwdin's projections, Sn's valence shell holds 1.33 s and 2.87 p electrons, of which the p orbital along the axis of Vzz holds 0.93 electrons, and the two across it 0.97 each on average. These counts move charge from anions to cations, so they compare only between sites with like neighbours, and to about 0.03 electron. In our tests an imbalance of under 0.2 electron followed the gradient poorly. In a few test crystals an s electron was worth about +3.6 mm/s of shift, and a p electron −0.4."]}, "run_times": {"this_property": ["r²SCAN single point with electric field gradients (8 atoms, 2,592 k-points): 28 s on 16 vCPUs (Intel Xeon).", "r²SCAN single point with electric field gradients (8 atoms, 1,176 k-points): 57 s on 4 vCPUs (Intel Xeon).", "r²SCAN single point (8 atoms, 605 k-points): 48 s on 4 vCPUs (Intel Xeon).", "Together these used 14 vCPU-minutes."]}}